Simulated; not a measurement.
{"material": "amorphous SiO₂/largely crystalline HfO₂ with an oxide layer of 75% Zr and 25% Mg", "family": "dipole layers between amorphous silica and largely crystalline hafnia", "design": {"dopant": "Mg", "codopant": "Zr", "share": 75}, "added_cations_1e14_per_cm2": {"Mg": 1.81, "Zr": 5.44}, "method": "Learned potentials made this structure. NEP89 quenched the two films, and PET-MAD relaxed them, and then, with every mass set to 25 u, melted the middle of the stack at 5000 K, held it at 3200 K for 4.5 ps, cooled it to 1400 K in 9 ps and then to 100 K, and relaxed it. r²SCAN at 500 eV (PAW, Γ point, dipole correction) then relaxed it for up to 12 steps, towards 0.12 eV/Å. Atoms tagged 0 stayed where the potentials put them, and those tagged 2 moved as one body. The undoped stacks' and crystalline oxides' values were calculated beforehand in the DFT code, with the same PAW files. A threshold shift is the vacuum step of a blank, which is the same stack with a layer of HfO₂, less this stack's.", "check_against_measurements": "This method missed its check: for six elements, differences between mean shifts were 0.32 V off, where 0.25 was allowed and predicting no change gives 0.44. That supports a large change's direction, and not its size. The other quantities are unchecked. No measured shift was compared for Zr.", "limits": "There is no silicon channel, gate metal or fixed charge, and the layer was put at the interface by hand. The potentials have no explicit long-range electrostatics. PET-MAD's energies favour large dipoles more than r²SCAN's do, so it probably exaggerates differences between layers. The slab's free faces can set its gap. The melt's height is fixed by an assumed volume for each oxide, which the added thickness mostly repeats.", "note": "This is one small glass. Its step scatters from glass to glass by 0.6 to 1.2 V, depending on the layer, so only the mean of many is a prediction. A state's shares are as the DFT code divides it among the atoms, and another division would give other shares.", "zero_of_the_shifts": "The blank only adds HfO₂ to HfO₂, which should shift nothing, yet its vacuum step lies 0.26 ± 0.05 V from that of the stack with no layer, for an unknown cause. So the zero of these shifts is unsure by about that much, and those from the blank were mostly more negative than the measured ones. This layer's mean shift is negative from the blank and positive from the stack with no layer, so the calculation doesn't show which way it moves a threshold.", "threshold_shift_of_all_cells_V": {"mean": -0.092, "standard_error": 0.061, "cells": 128, "mean_from_the_stack_with_no_layer": 0.173}, "r2SCAN": {"vacuum_step_hafnia_less_silica_eV": -1.765, "slab_gap_eV": 4.173, "highest_filled_state_shares": {"Si": 0.0, "O": 0.95, "Hf": 0.02, "Zr": 0.02, "Mg": 0.0}, "lowest_empty_state_shares": {"Si": 0.0, "O": 0.46, "Hf": 0.52, "Zr": 0.02, "Mg": 0.0}, "threshold_shift_V": -0.257, "largest_force_left_eV_per_angstrom": 0.093, "dopants": {"Mg": {"effective_coordination_number": 4.38, "oxygen_bond_angstrom": 2.015, "share_of_its_oxygens_on_Si": 0.33, "share_of_its_oxygens_on_Hf": 0.67}, "Zr": {"effective_coordination_number": 5.31, "oxygen_bond_angstrom": 2.092, "share_of_its_oxygens_on_Si": 0.29, "share_of_its_oxygens_on_Hf": 0.58}}, "Si_O_Si_bridges": 43, "oxygens_on_one_Si": 10, "O_O_bonds": 0}, "structure_from_the_learned_potentials": {"cell_angstrom": [10.5, 10.5, 29.0], "elements": "Si O Si O Si O Si Si O O O Si O Si O O O Si O O O O Si O Si O O O O Si O O O O O O Si Si Si Si Si O O O O O Si O O O O O O O O O Si O O O Si Si O O O Si O Si O O Si Si O O Hf Hf O O Hf O Hf O O O O Hf Hf O Hf O Hf O O Hf O O O O O Hf O Hf O O O O Hf O O O O Hf O O Hf O O Hf Hf O O Hf O Hf Hf O Hf O O O Hf O O O Hf O O O O O O Hf Hf O O O Zr Zr O O Zr O Zr O O O O Mg O O Zr O Zr O O Mg", "tags": "0101000011111101111111011001100100101110100001111000001000010100110100101212211221211221122211122111212111112212111122111222121212212212221212221111111111111111111111", "positions_angstrom": [[3.743, 9.258, 7.349], [5.097, 0.597, 13.344], [0.996, 9.025, 6.507], [4.438, 1.542, 10.947], [5.669, 6.847, 7.515], [3.729, 0.395, 7.562], [1.188, 6.043, 6.188], [9.689, 3.949, 5.956], [2.655, 10.248, 17.293], [9.786, 8.711, 12.465], [10.444, 6.968, 14.36], [8.739, 0.998, 9.425], [0.651, 8.16, 10.39], [1.407, 3.866, 10.876], [6.398, 7.084, 8.94], [9.308, 6.445, 17.78], [2.552, 0.906, 12.543], [6.559, 0.925, 14.045], [0.3, 4.646, 9.996], [9.214, 10.064, 10.049], [8.284, 4.423, 15.16], [0.93, 2.341, 10.95], [3.985, 4.706, 6.309], [1.739, 10.437, 10.26], [1.292, 0.89, 11.522], [5.349, 4.508, 5.383], [6.988, 3.467, 7.217], [8.702, 1.918, 10.789], [3.978, 1.47, 15.722], [10.188, 5.199, 8.622], [9.614, 4.097, 7.584], [2.71, 7.221, 13.105], [8.946, 6.193, 8.907], [3.477, 3.138, 6.548], [1.477, 4.578, 12.337], [4.702, 2.614, 8.629], [5.712, 5.416, 11.666], [9.584, 8.331, 13.985], [4.288, 2.976, 10.151], [4.295, 1.884, 7.245], [9.088, 1.553, 12.365], [2.595, 9.152, 6.2], [4.532, 5.652, 7.56], [8.241, 4.316, 5.251], [0.747, 9.041, 8.118], [2.831, 3.705, 10.126], [4.12, 7.953, 12.646], [8.323, 7.86, 10.644], [8.126, 7.737, 14.381], [8.18, 1.117, 6.213], [0.695, 7.567, 5.841], [9.844, 1.242, 8.222], [0.072, 10.287, 6.019], [0.232, 5.026, 5.37], [3.977, 9.348, 11.745], [2.716, 5.594, 5.784], [6.854, 4.629, 6.066], [5.634, 1.477, 6.432], [7.288, 1.22, 8.624], [5.168, 4.129, 10.842], [9.772, 1.103, 6.571], [9.656, 8.719, 10.854], [5.046, 8.304, 7.012], [3.22, 8.6, 8.742], [7.162, 5.632, 10.96], [7.69, 6.65, 9.825], [6.85, 6.189, 6.575], [1.692, 9.028, 9.422], [0.929, 5.877, 7.799], [10.278, 2.436, 5.772], [4.056, 0.451, 12.098], [7.044, 1.832, 7.128], [4.841, 8.44, 14.009], [3.051, 3.048, 21.736], [3.372, 10.124, 19.252], [1.802, 6.54, 23.323], [5.905, 4.795, 23.746], [4.538, 8.171, 16.506], [2.543, 3.111, 19.652], [0.656, 4.791, 23.749], [1.803, 3.042, 23.322], [3.959, 2.851, 18.3], [8.3, 3.042, 21.737], [6.764, 3.22, 19.17], [10.237, 10.018, 17.696], [9.714, 8.29, 22.218], [7.052, 3.043, 23.323], [4.982, 4.164, 16.497], [5.361, 4.424, 18.539], [0.658, 8.291, 23.743], [4.465, 8.294, 22.218], [5.579, 10.044, 21.933], [4.129, 4.67, 20.133], [3.968, 9.963, 15.593], [6.633, 10.319, 15.28], [0.657, 1.293, 23.746], [8.299, 6.546, 21.736], [7.739, 0.735, 18.493], [4.242, 6.277, 18.209], [5.688, 7.82, 18.222], [3.098, 4.796, 23.695], [8.399, 6.803, 19.597], [0.328, 6.539, 21.933], [6.563, 2.407, 14.63], [4.299, 8.223, 19.965], [9.698, 8.346, 20.107], [6.499, 10.412, 19.812], [5.292, 9.902, 18.306], [0.33, 3.043, 21.932], [3.049, 10.042, 21.735], [9.903, 9.433, 15.128], [9.715, 4.791, 22.22], [1.566, 4.95, 19.821], [9.36, 4.852, 19.943], [0.285, 10.043, 19.588], [1.853, 8.712, 19.572], [8.349, 1.296, 23.694], [1.801, 10.041, 23.32], [0.35, 5.002, 18.045], [1.898, 1.042, 19.641], [0.148, 4.944, 15.883], [9.715, 1.293, 22.219], [5.907, 1.293, 23.748], [7.051, 6.544, 23.322], [8.647, 2.907, 19.394], [3.099, 8.293, 23.693], [2.729, 6.697, 19.56], [3.099, 1.294, 23.688], [6.689, 6.175, 15.867], [8.346, 4.794, 23.691], [4.465, 4.794, 22.219], [6.693, 6.054, 18.862], [8.35, 8.293, 23.695], [8.299, 10.044, 21.737], [6.285, 4.357, 14.967], [5.578, 3.043, 21.934], [3.05, 6.543, 21.736], [5.908, 8.296, 23.745], [7.031, 8.484, 19.732], [0.326, 10.042, 21.933], [7.382, 8.416, 17.041], [4.467, 1.293, 22.217], [7.053, 10.043, 23.324], [5.578, 6.545, 21.931], [2.819, 5.046, 15.258], [4.882, 6.834, 11.703], [8.248, 10.236, 16.794], [3.105, 3.066, 16.359], [1.729, 6.512, 17.772], [1.264, 2.127, 15.523], [0.91, 0.152, 15.994], [9.3, 1.223, 15.915], [8.758, 6.265, 15.806], [9.478, 2.75, 13.378], [10.425, 0.577, 12.335], [9.718, 1.284, 20.131], [1.62, 3.404, 17.815], [3.313, 6.541, 16.517], [9.43, 3.405, 17.669], [7.796, 0.731, 12.987], [1.596, 5.805, 13.874], [4.706, 0.98, 20.166], [9.837, 3.042, 15.372], [2.218, 9.721, 14.823], [5.791, 4.984, 13.212], [6.354, 8.068, 15.192]]}, "structure_after_r2SCAN": {"cell_angstrom": [10.5, 10.5, 29.0], "elements": "Si O Si O Si O Si Si O O O Si O Si O O O Si O O O O Si O Si O O O O Si O O O O O O Si Si Si Si Si O O O O O Si O O O O O O O O O Si O O O Si Si O O O Si O Si O O Si Si O O Hf Hf O O Hf O Hf O O O O Hf Hf O Hf O Hf O O Hf O O O O O Hf O Hf O O O O Hf O O O O Hf O O Hf O O Hf Hf O O Hf O Hf Hf O Hf O O O Hf O O O Hf O O O O O O Hf Hf O O O Zr Zr O O Zr O Zr O O O O Mg O O Zr O Zr O O Mg", "tags": "0101000011111101111111011001100100101110100001111000001000010100110100101212211221211221122211122111212111112212111122111222121212212212221212221111111111111111111111", "positions_angstrom": [[3.743, 9.258, 7.349], [5.201, 0.379, 13.155], [0.996, 9.025, 6.507], [4.435, 1.388, 10.83], [5.669, 6.847, 7.515], [3.729, 0.395, 7.562], [1.188, 6.043, 6.188], [9.689, 3.949, 5.956], [2.94, 10.017, 17.044], [9.959, 8.658, 12.352], [10.551, 6.799, 14.243], [8.742, 0.95, 9.397], [0.652, 8.026, 10.285], [1.413, 3.77, 10.817], [6.398, 7.084, 8.94], [9.679, 6.218, 17.585], [2.612, 0.837, 12.473], [6.645, 0.752, 13.868], [0.32, 4.605, 9.973], [9.214, 9.99, 9.98], [8.479, 4.302, 15.183], [0.962, 2.235, 10.82], [3.985, 4.706, 6.309], [1.739, 10.336, 10.247], [1.334, 0.822, 11.477], [5.349, 4.508, 5.383], [6.988, 3.467, 7.217], [8.745, 1.863, 10.746], [4.22, 1.241, 15.465], [10.188, 5.199, 8.622], [9.614, 4.097, 7.584], [2.786, 7.02, 13.048], [8.946, 6.193, 8.907], [3.477, 3.138, 6.548], [1.484, 4.379, 12.319], [4.702, 2.614, 8.629], [5.75, 5.314, 11.588], [9.713, 8.146, 13.815], [4.295, 2.879, 10.156], [4.295, 1.884, 7.245], [9.139, 1.47, 12.297], [2.595, 9.152, 6.2], [4.532, 5.652, 7.56], [8.241, 4.316, 5.251], [0.747, 9.041, 8.118], [2.868, 3.661, 10.125], [4.126, 7.782, 12.485], [8.31, 7.802, 10.688], [8.246, 7.533, 14.106], [8.18, 1.117, 6.213], [0.695, 7.567, 5.841], [9.844, 1.242, 8.222], [0.072, 10.287, 6.019], [0.232, 5.026, 5.37], [3.912, 9.196, 11.626], [2.716, 5.594, 5.784], [6.854, 4.629, 6.066], [5.634, 1.477, 6.432], [7.288, 1.22, 8.624], [5.213, 3.938, 10.933], [9.772, 1.103, 6.571], [9.68, 8.638, 10.764], [5.046, 8.304, 7.012], [3.22, 8.6, 8.742], [7.18, 5.505, 10.848], [7.684, 6.623, 9.811], [6.85, 6.189, 6.575], [1.7, 8.952, 9.402], [0.929, 5.877, 7.799], [10.278, 2.436, 5.772], [4.072, 0.294, 11.979], [7.044, 1.832, 7.128], [4.974, 8.267, 13.766], [3.407, 2.758, 21.45], [3.719, 9.848, 18.964], [2.159, 6.25, 23.036], [6.262, 4.505, 23.46], [4.826, 7.946, 16.254], [2.87, 2.836, 19.384], [1.012, 4.501, 23.462], [2.159, 2.752, 23.036], [4.266, 2.574, 18.036], [8.657, 2.752, 21.45], [7.102, 2.944, 18.887], [10.519, 9.834, 17.449], [10.07, 8.0, 21.932], [7.409, 2.753, 23.036], [5.247, 3.93, 16.269], [5.685, 4.137, 18.281], [1.014, 8.001, 23.456], [4.821, 8.004, 21.932], [5.936, 9.754, 21.646], [4.478, 4.382, 19.866], [4.192, 9.738, 15.357], [6.749, 10.144, 15.104], [1.014, 1.003, 23.459], [8.656, 6.256, 21.449], [8.067, 0.479, 18.266], [4.593, 6.005, 17.944], [6.057, 7.495, 17.883], [3.455, 4.506, 23.408], [8.721, 6.533, 19.353], [0.685, 6.249, 21.646], [6.658, 2.265, 14.367], [4.657, 7.946, 19.684], [10.048, 8.075, 19.832], [6.833, 10.098, 19.542], [5.667, 9.597, 18.017], [0.687, 2.753, 21.646], [3.405, 9.752, 21.448], [10.021, 9.212, 14.993], [10.072, 4.501, 21.933], [1.912, 4.714, 19.55], [9.707, 4.556, 19.686], [0.624, 9.772, 19.305], [2.207, 8.44, 19.272], [8.706, 1.006, 23.408], [2.158, 9.751, 23.033], [0.698, 4.771, 17.8], [2.262, 0.764, 19.395], [0.479, 4.747, 15.626], [10.072, 1.003, 21.932], [6.263, 1.003, 23.461], [7.407, 6.253, 23.035], [8.976, 2.624, 19.13], [3.456, 8.003, 23.406], [3.078, 6.452, 19.275], [3.455, 1.004, 23.401], [6.802, 6.05, 15.754], [8.703, 4.504, 23.404], [4.821, 4.504, 21.933], [7.056, 5.744, 18.567], [8.706, 8.003, 23.408], [8.655, 9.754, 21.45], [6.529, 4.204, 14.784], [5.935, 2.753, 21.647], [3.406, 6.253, 21.449], [6.264, 8.006, 23.459], [7.375, 8.167, 19.433], [0.683, 9.752, 21.646], [7.838, 8.096, 16.732], [4.823, 1.003, 21.93], [7.409, 9.753, 23.037], [5.935, 6.255, 21.645], [3.102, 4.759, 15.042], [4.86, 6.686, 11.497], [8.489, 10.034, 16.508], [3.359, 2.829, 16.108], [2.089, 6.249, 17.48], [1.47, 1.918, 15.31], [1.13, -0.054, 15.743], [9.511, 1.023, 15.662], [8.895, 6.208, 15.703], [9.481, 2.697, 13.275], [10.492, 0.532, 12.319], [10.077, 1.012, 19.854], [1.909, 3.124, 17.588], [3.699, 6.25, 16.233], [9.765, 3.166, 17.416], [7.897, 0.547, 12.85], [1.692, 5.562, 13.857], [5.072, 0.682, 19.881], [10.051, 2.885, 15.225], [2.424, 9.53, 14.578], [5.933, 5.044, 13.155], [6.496, 7.847, 14.869]]}, "run_times": ["melt and quench of 2 cells with the learned potential PET-MAD, 64 runs (166 atoms): 2,265 to 5,915 s each on 4 vCPUs (AMD EPYC, Intel Xeon).", "r²SCAN relaxation, 128 runs (166 atoms): 116 to 1,186 s each on 16 vCPUs (AMD EPYC, Intel Xeon).", "HSE06 single point, 4 runs (166 atoms): 663 to 795 s each on 16 vCPUs (AMD EPYC, Intel Xeon)."]}